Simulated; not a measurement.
{"formula": "BaCaPdGa", "space_group": "R3m", "property": "magnetic moments under pressure", "method": {"name": "r²SCAN+rVV10, from cells of slightly less and more volume with the shape and atoms relaxed, at 0 K", "program": "dft", "known_error": "In our tests of r²SCAN on three strongly magnetic metals, the net moment's fall with pressure was within 12% of the measured one in two of them, but three times too small in YFe₂, and in 29 crystals whose d ln m/d ln V was 1 or more, another meta-GGA found no magnetic order in half, and typically differed by a factor of two in the rest."}, "notes": ["Its molecules, chains or layers are only weakly bound to one another, so the modulus, and any slope per GPa, is rough."], "caution": "The crystal's structure or ground state is in some doubt; see the notes after the results.", "values": {"log_moment_slope_with_log_volume": -2.81, "hydrostatic_bulk_modulus_GPa": 19.8}, "structure": {"cell": {"a": 4.432, "c": 23.188}, "sites": [["Ba", "3a", 0, 0, 0], ["Ca", "3a", 0, 0, 0.1709], ["Pd", "3a", 0, 0, 0.4282], ["Ga", "3a", 0, 0, 0.7634]], "relaxed_in": "r²SCAN+rVV10", "starting_structure": "a calculated one from the Alexandria database"}, "ground_state": {"method": "r²SCAN+rVV10", "program": "dft", "energy_above_hull_meV_per_atom": 93, "magnetic_order": "ferrimagnetic"}, "notes_on_the_results": {"notes": ["With 2% less and more volume (steps of 0.02 in ln V), and the shape and atoms relaxed, in the same magnetic order, the pressure changes by +0.40 and −0.39 GPa, which is a bulk modulus of 19.8 GPa. Each 1% of volume changes a by 0.12% and c by 0.77%.", "The integral of the spin density's size, which is 0.20 μB per atom, changes by +5.90% when squeezed and by −5.35% when stretched, so d ln m/d ln V is −2.81.", "The remaining notes are on the crystal's structure and ground state.", "DFT often gives a metal weak moments that the real one lacks, so this one's may not be real."]}, "run_times": {"this_property": ["r²SCAN+rVV10 relaxation in a fixed cell, 7 runs (4 atoms, 1,728 k-points, spin-polarised): from 38 s (1 step) to 1.8 min (4 steps) on 16 vCPUs (Intel Xeon), summing to 7.0 min."]}}